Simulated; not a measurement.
{"formula": "Th2N2Po", "space_group": "I4/mmm", "property": "Bader charges", "method": {"name": "r²SCAN, with Bader's analysis of the density", "program": "our DFT code", "known_error": "In our tests on over 100 crystals, our DFT code's and VASP's mean charges of an element differed by 0.01 e in the median, and by about 0.3 e at most, in perchlorates, where our DFT code's match a calculation with all the electrons."}, "notes": ["A Bader charge is not an oxidation state: in a salt it's usually smaller, and in an alloy it also counts how the atoms share the space.", "Our own script averages the atoms' charges, and gives any maximum of the density on a bond between two like atoms of a non-metal or metalloid to those atoms.", "The values leave out spin–orbit coupling.", "The remaining notes are on the crystal's structure and ground state.", "Rough estimates, from structures that learned potentials relaxed, put some other structures of this formula higher, and DFT didn't calculate them.", "Nearly all the compounds of Po from which the hull is built are copies of like elements' compounds, so a missing competing phase is likelier than usual.", "Without spin–orbit coupling, the gap in r²SCAN of a compound of Pb, Bi or Po can be far wider than the real one, as it is in PbTe and Bi₂Te₃.", "With spin–orbit coupling a gap in r²SCAN is usually too narrow, so it needn't be nearer the real one than the gap without."], "structure": {"cell": {"a": 4.135, "c": 13.374}, "sites": [["Th", "4e", 0, 0, 0.3341], ["N", "4d", 0, 0.5, 0.25], ["Po", "2a", 0, 0, 0]], "relaxed_in": "r²SCAN", "starting_structure": "a guess, made by putting other elements into another crystal's structure, with its cell estimated from like compounds, by learned potentials and a fit to DFT's volumes"}, "values": {"mean_charges_e": {"Th": 2.34, "N": -1.74, "Po": -1.21}, "mean_basin_volumes_Å3": {"Th": 21.2, "N": 14.3, "Po": 43.4}}, "ground_state": {"method": "r²SCAN", "program": "our DFT code", "energy_above_hull_meV_per_atom": 0, "magnetic_order": "none"}, "run_times": {"this_property": ["Our DFT code, r²SCAN single point with Bader charges (5 atoms, 400 k-points): 5 s on 4 vCPUs (AMD EPYC)."]}}